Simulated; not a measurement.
{"formula": "FeNiRh", "space_group": "I4mm", "property": "plasma frequency and Fermi velocity", "method": {"name": "r²SCAN", "program": "The DFT code and BoltzTraP2 26.3.1", "known_error": "In our tests on 28 metals, its plasma frequencies missed the measured ones by 13% in the median and were mostly too high, most of all in the magnets Fe and FeSn, at 1.7 and 2.6 times the measured."}, "notes": ["BoltzTraP2 interpolated the bands from 525 irreducible k-points. The sums over the Fermi surface are at 300 K, without spin–orbit coupling. The plasma frequency is Drude's, unscreened. All electrons are taken to have one mean free path λ, which isn't calculated. Correlations that make electrons heavier are left out.", "These are the figures of the magnetic order that is given, and can change much with that order.", "The remaining notes are on the crystal's structure and ground state.", "r²SCAN puts the magnetic metals Cr, Fe and Co too low in energy beside many of their compounds, so one that has been made can seem unstable, most of all where that element is among its competing phases.", "r²SCAN can give a metal moments that are too large, or that the real one lacks, and can choose the wrong order."], "caution": "The crystal's structure or ground state is in some doubt; see the notes after the results.", "structure": {"cell": {"a": 2.905, "c": 8.872}, "sites": [["Fe", "2a", 0, 0, 0], ["Ni", "2a", 0, 0, 0.3521], ["Rh", "2a", 0, 0, 0.6663]], "relaxed_in": "r²SCAN", "starting_structure": "a calculated one from the Alexandria database"}, "values": {"plasma_frequency_eV": 5.25, "rms_fermi_velocity_1e5_m_per_s": 3.43, "resistivity_times_mean_free_path_1e-16_ohm_m2": 11.2, "lowest_plasma_frequency_eV": 5.13, "highest_plasma_frequency_eV": 5.48, "resistivity_times_mean_free_path_along_best_axis_1e-16_ohm_m2": 10.8, "resistivity_times_mean_free_path_along_worst_axis_1e-16_ohm_m2": 12.0, "spin_polarisation_of_current_percent": 83}, "ground_state": {"method": "r²SCAN", "program": "dft", "energy_above_hull_meV_per_atom": 98, "magnetic_order": "ferromagnetic"}, "notes_on_the_results": {"notes": ["The plasma frequency is 5.13 eV in the ab plane and 5.48 along c, with a root mean square of 5.25.", "The resistivity times λ is 10.8 × 10⁻¹⁶ Ω m² in the ab plane and 12.0 along c, with a harmonic mean of 11.2.", "The mean plasma frequency is 5.03 eV for the majority spin and 1.51 eV for the minority spin, which add in squares. In these sums the two spins have 0.12 and 0.99 states per eV and atom, with root-mean-square velocities of 9.94 and 1.04 × 10⁵ m/s. With one relaxation time, the current's spin polarisation is 83%, in favour of the majority spin.", "The remaining notes are on the crystal's structure and ground state.", "The crystal's relaxation moved far from the starting structure.", "The ground state leaves out spin–orbit coupling, which is strong on Rh, and can change or remove the moments, and with them the order and any gap."]}, "run_times": {"this_property": ["r²SCAN single point with band energies, 2 runs (3 atoms, 6,561 k-points, spin-polarised): 55 s (bands at 180 k-points) and 62 s (bands at 320 k-points) on 4 vCPUs (Intel Xeon).", "r²SCAN single point with band energies (3 atoms, 6,561 k-points, bands at 525 k-points, spin-polarised): 17 s on 16 vCPUs (AMD EPYC).", "BoltzTraP2, band interpolation and Boltzmann transport, 2 runs (3 atoms, 9 bands): 17 s (525 irreducible k-points) and 21 s (180 irreducible k-points) on 4 vCPUs (Intel Xeon).", "Together these used 15 vCPU-minutes."]}}